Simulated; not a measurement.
{"formula": "Rb3Ag2SnCl9", "space_group": "P-3m1", "property": "plasma frequency and Fermi velocity", "method": {"name": "r²SCAN+rVV10", "program": "The DFT code and BoltzTraP2 26.3.1", "known_error": "In our tests on 28 metals, its plasma frequencies missed the measured ones by 13% in the median and were mostly too high, most of all in the magnets Fe and FeSn, at 1.7 and 2.6 times the measured."}, "notes": ["BoltzTraP2 interpolated the bands from 181 irreducible k-points. The sums over the Fermi surface are at 300 K, without spin–orbit coupling. The plasma frequency is Drude's, unscreened. All electrons are taken to have one mean free path λ, which isn't calculated. Correlations that make electrons heavier are left out.", "The remaining notes are on the crystal's structure and ground state.", "r²SCAN+rVV10 puts Cu's and Ag's filled d levels too high, so such a compound's gap is typically 1 to 2 eV too narrow, and can close."], "caution": "Some of these results are doubtful; see the notes after them.", "structure": {"cell": {"a": 7.311, "c": 8.999}, "sites": [["Rb", "1a", 0, 0, 0], ["Rb", "2d", "1/3", "2/3", 0.2886], ["Ag", "2d", "1/3", "2/3", 0.8367], ["Sn", "1b", 0, 0, 0.5], ["Cl", "3e", 0.5, 0, 0], ["Cl", "6i", 0.1597, 0.8403, 0.6583]], "relaxed_in": "r²SCAN+rVV10", "starting_structure": "a calculated one from the Alexandria database"}, "values": {"plasma_frequency_eV": 0.46, "rms_fermi_velocity_1e5_m_per_s": 2.13, "resistivity_times_mean_free_path_1e-16_ohm_m2": 587, "lowest_plasma_frequency_eV": 0.4, "highest_plasma_frequency_eV": 0.49, "resistivity_times_mean_free_path_along_best_axis_1e-16_ohm_m2": 535, "resistivity_times_mean_free_path_along_worst_axis_1e-16_ohm_m2": 725}, "ground_state": {"method": "r²SCAN+rVV10", "program": "dft", "energy_above_hull_meV_per_atom": 49, "magnetic_order": "none"}, "notes_on_the_results": {"notes": ["The plasma frequency is 0.49 eV in the ab plane and 0.40 along c, with a root mean square of 0.46. On their own k-mesh, these sums have 0.050 states per eV and atom at the Fermi level.", "The resistivity times λ is 535 × 10⁻¹⁶ Ω m² in the ab plane and 725 along c, with a harmonic mean of 587.", "In this method it has few carriers, whose number rests on a slight overlap of the bands, so these figures are only rough."]}, "run_times": {"this_property": ["r²SCAN+rVV10 single point with band energies, 5 runs (15 atoms, 144 k-points): from 7 s (bands at 62 k-points) to 38 s (bands at 320 k-points) on 16 vCPUs, summing to 87 s.", "BoltzTraP2, band interpolation and Boltzmann transport, 3 runs (15 atoms, 3 bands): from 2 s (62 irreducible k-points) to 3 s (31 irreducible k-points) on 4 vCPUs, summing to 7 s.", "Together these used 24 vCPU-minutes."]}}